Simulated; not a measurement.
{"step": "Al(C2H5)3* → Al(C2H5)2* + C2H5*", "covered_by": "I*, 9 in the cell, or 6.6 a nm²", "face": "γ-TiAl(110)", "about": "Part of a network of reactions for the thermal atomic layer deposition of TiAl on itself. The slab was cut from the crystal at rev-vdW-DF2's lattice (a = 2.808, c = 4.064 Å), and is 8.4 Å thick, with its lowest 57% of atoms held and Al outermost. Its indices are those of the usual four-atom cell, whose a is √2 times that one. In rev-vdW-DF2 it had the lowest surface energy, by only 1 to 3%, of 8 endings of 5 low-index faces that aren't polar, each in its smallest cell, at chemical potentials midway between those of the film's equilibria with its two neighbouring solids. In rev-vdW-DF2's tests of this slab with Cl, CO and an adatom, a finer k-mesh than the energies' moved an energy of adsorption by up to 0.02 eV (1.3%), a wider cell (where the site was the same) by 0.02 eV (1.4%), and more held layers by 0.09 eV (6.0%), where the percentages are of those energies' mean size. The film is taken to be this form of the crystal, though it may grow in another, or be amorphous. The clean slab has no moment in rev-vdW-DF2, but r²SCAN+rVV10 has a magnetic state that is 5 meV an atom lower, which isn't used.", "method": "Plane-wave PAW DFT in our DFT code. rev-vdW-DF2 made the structures and vibrations, from starts that learned potentials proposed, and r²SCAN+rVV10, optB88-vdW and RPBE are single points on those structures. optB88-vdW is close kin to rev-vdW-DF2, so their agreement shows little. RPBE has no dispersion, so it binds large fragments too weakly, to the slab and to each other. A star marks what is adsorbed. Energies are electronic, with no zero-point energy unless they say so. PET-MAD ran with D3 dispersion. The slab is Al48Ti36, with its lowest 48 atoms held, in a cell of 1.37 nm² by 30 Å, with a dipole correction. Its k-mesh is 2×2 shifted for structures and 3×3 for energies, which are extrapolated from a Gaussian smearing of 0.2 eV. Each energy had a search for lower electronic states. rev-vdW-DF2's also tested for a magnet, and the other methods have spin only where it found one. In a bond or a structure the slab's atoms are marked (s) and the layer's (l), and z is from the slab's highest atom under the layer alone. Atoms count as bonded within 1.22 times the sum of their covalent radii plus 0.1 Å, and hollows of different stacking aren't told apart. Wavenumbers are with the slab held still, so by the reduced mass the stretch of a bond to one of its atoms is too low, by up to about half where that atom is much the lighter. The layer is held still too, so the stretch of a heavy atom's bond to one of its light atoms can be several times too low. The layer's copies are spectators, and whatever the equation names is added to them. Every structure has that same count, which stay whole on the slab but are arranged anew, and its energy is taken against the layer alone, as its own search arranged it, which needn't be the lowest way. What is added can squeeze the spectators into the rest of a small cell, which can cost more than on a wide face at this coverage. Only a metal atom that is added, bare or in a complex, may bond to spectators, and not if one of its ligands is their like. Any other bond to one counts as another species, and so as another step. Whether such a layer would form, or last at a process's temperature, isn't tested here. Each reactant and product is at its lowest found, in a cell of its own with the whole layer. But Al(C2H5)3* was sought by landing the free molecule, so a lower form may lie behind a barrier. A path may pass through such a form, and the values still count from the given one.", "the_layer_alone_in_rev-vdW-DF2": {"copies_by_their_bonds": {"I to 2 Al": 5, "I to 1 Al": 2, "I to 2 Al and 2 Ti": 1, "I to 1 Al and 2 Ti": 1}, "it_rebuilds_the_face": "It moves atoms of the slab by up to about 1.4 Å."}, "search": "The learned potential PET-MAD began 18 scans and 40 guesses with the bonds half made, tried tops in 112 further arrangements of the spectators, and refined the lowest. DFT tried 2 of its lowest paths, and a lower one may exist. Moves between sites, of the spectators too, are taken to be faster than the step.", "known_errors": ["Against 15 barriers of small molecules on Ru, Rh, Ir and NiAl, derived from measurements (three are those of functionals that match molecular beams, one of them RPBE), the mean absolute error was 0.41 eV (46% of the mean size) in rev-vdW-DF2, 0.50 (55%) in r²SCAN+rVV10, 0.35 (39%) in optB88-vdW and 0.16 (18%) in RPBE. On average rev-vdW-DF2 put the 7 from the gas 0.56 eV (77%) too low, the 5 splittings on the surface 0.29 eV (31%) too low and the 3 recombinations 0.28 eV (22%) too high. In rev-vdW-DF2, 29 differences between them of over 0.2 eV (0.87 on average) were 58% off, and 86% had the right sign. So rev-vdW-DF2 missed our pass mark (0.2 eV and 25%, with differences under 50% off and 85% right in sign). RPBE met it. Trends between faces are barely tested. No measured case had a halogen, a precursor or a large ligand, or was on Mo or a silicide.", "In all 26 whole reactions that were checked against tabulated enthalpies (of metal halides, carbonyls and RuO₄), all four methods put the way from the gaseous precursor to the film too far uphill, by a mean 1.6 to 1.9 eV a molecule (47% to 57% of the mean size). Their spread doesn't show this error, and how it's shared among the steps is unknown.", "That check is of clean faces. Among spectators only two values were checked, water's binding among O on Ru and CO's barrier to burning among O on Rh (with 0.44 of a layer, against the measured 0.5), and the mean absolute error was 0.18 eV (20% of the mean size) in rev-vdW-DF2, 0.33 (37%) in r²SCAN+rVV10, 0.18 (21%) in optB88-vdW and 0.27 (30%) in RPBE. These are too few for a pass.", "A lower arrangement may exist. A fragment that is no step's reactant has seldom had such a start.", "Of 161 random states and tops on covered faces, a search twice as long from another seed found one lower by over 0.1 eV for 29 (18%), by 1.12 eV at most, and only a higher one for 25. It found one for 1 of the 2 that had none.", "In 14 random cases with no spin in the narrower cells, VASP's r²SCAN+rVV10 gave the saddles' heights over their two ends within 0.008 eV of this program's on average (1.0% of their mean size), and 0.04 eV at worst."], "outcome": "On the lowest proposed path DFT couldn't converge this step's saddle, so the barrier is only an estimate, which may be too high or too low. The top is no stationary point: DFT relaxed it with its reacting coordinates held where PET-MAD's path was highest, and with springs on any other bond within the adsorbate that was about to part. ", "top_above_the_reactants_eV": {"clean": {"rev-vdW-DF2": 0.02, "r²SCAN+rVV10": 0.03, "optB88-vdW": 0.03, "RPBE": 0.01}}, "top_above_the_free_molecule_eV": {"clean": {"rev-vdW-DF2": -1.12, "r²SCAN+rVV10": -1.31, "optB88-vdW": -1.11, "RPBE": 0.13}}, "in_rev-vdW-DF2": {"apart": {"Al(C2H5)3*": "it lies clear of the slab; Al to a spectator's I"}, "at_the_top": {"bonds_to_the_slab_Å": {"Al1–Al(s)": [3.13], "C2–Al(s)": [2.05]}, "own_bonds_Å": {"C2–C5": 1.53, "Al1–C9": 1.97, "C9–C12": 1.54, "Al1–C16": 1.98, "C16–C19": 1.54}, "bader_charge_e": -0.1, "bader_charges_e": {"Al1": 1.99, "C2": -0.63, "C5": 0.03, "C9": -0.65, "C12": 0.02, "C16": -0.67, "C19": 0.02}, "work_function_eV": {"the_layer_alone": 4.96, "with_it": 4.69}, "wavenumbers_cm-1": "11i 60 68 74 95 102 120 123 134 159 177 211 217 218 247 264 298 327 421 527 593 635 643 665 886 889 903 911 928 935 967 971 982 1116 1145 1159 1202 1203 1215 1356 1360 1366 1389 1393 1397 1431 1438 1440 1445 1448 1456 2900 2914 2919 2925 2926 2938 2956 2970 2975 2978 2984 2988 2991 2994 3010", "to_the_nearest_spectators_Å": ["Al1–I(l) 2.65", "H3–I(l) 2.80", "H17–I(l) 3.06"], "structure_Å": "Al1 0.00 0.00 3.19; C2 -0.58 -2.93 2.14; H3 0.21 -2.37 2.66; H4 -1.44 -2.25 2.04; C5 -0.94 -4.13 3.01; H6 -1.33 -3.82 3.99; H7 -0.06 -4.77 3.20; H8 -1.71 -4.77 2.55; C9 0.56 -1.13 4.70; H10 -0.28 -1.76 5.03; H11 1.38 -1.80 4.41; C12 1.01 -0.18 5.82; H13 0.22 0.52 6.12; H14 1.31 -0.74 6.73; H15 1.88 0.42 5.52; C16 -1.50 1.23 3.58; H17 -1.96 1.73 2.72; H18 -1.03 2.04 4.17; C19 -2.54 0.49 4.42; H20 -3.34 1.17 4.77; H21 -3.04 -0.31 3.85; H22 -2.10 0.03 5.32; Al(s) 0.42 -0.13 0.08; Al(s) 0.41 -3.13 0.35; I(l) 2.37 0.80 2.32; I(l) 2.74 -3.41 2.09; I(l) -0.24 3.99 1.58"}}, "notes": ["Al(C2H5)3* is bound differently on the clean face (Al to 2 Al and 1 Ti; C to 1 Al (×2)), so the two faces' values are of unlike states.", "The two faces' tops are bound in unlike ways, so their difference includes a change of path.", "In RPBE the reactant lies above the free molecule at this structure, so barriers and rates from that state mean little there."], "doubts": ["Some of these results are doubtful; see the notes after them."], "notes_on_the_results": {"doubts": ["In rev-vdW-DF2 2 of 5 starts of Al(C2H5)3* on the clean face didn't stay as they were. The lowest of those became Al(C2H5)* + 2 C2H5*, 0.29 eV below the given state, which may be short-lived.", "On PET-MAD 59 of 112 starts of Al(C2H5)3* on the clean face broke up, so it may split as it lands. Its state is only the lowest that stayed whole.", "The top, with the layer, moves an atom of the slab by about 1.58 Å, so it doesn't simply lie on the face as that was cut.", "Another path has a saddle in rev-vdW-DF2, at +1.08 eV from this top."]}, "run_times": ["a search for a fragment's layers with the learned potential PET-MAD (98 atoms): 3,513 s on 16 vCPUs (AMD EPYC).", "anneals by molecular dynamics, and relaxations with a learned potential, and not DFT (93 atoms): 128 s on one shared H100.", "relaxations with a learned potential, and not DFT (93 atoms): 2 s on one shared H100.", "rev-vdW-DF2 relaxation of a slab in our DFT code, 5 runs (93 atoms): 62 to 534 s each on 16 vCPUs (AMD EPYC, Intel Xeon).", "rev-vdW-DF2 single point on a slab in our DFT code, with a search for lower electronic states, 4 runs (93 to 115 atoms): 27 to 2,064 s each on 16 vCPUs (AMD EPYC, Intel Xeon).", "a search for a fragment's poses with the learned potential PET-MAD (106 atoms): 2,260 s on 16 vCPUs (AMD EPYC).", "a search for a step's saddles with the learned potential PET-MAD, 2 runs (106 to 115 atoms): 2,173 to 3,800 s each on 16 vCPUs (AMD EPYC, Intel Xeon).", "a search for a fragment's poses among spectators with the learned potential PET-MAD (115 atoms): 2,229 s on 16 vCPUs (AMD EPYC).", "rev-vdW-DF2 search for a saddle and its ends in our DFT code, with the learned potential PET-MAD choosing the steps (115 atoms): 14,937 s on 16 vCPUs (Intel Xeon).", "r²SCAN+rVV10 single point on a slab in our DFT code, with a search for lower electronic states, 2 runs (93 to 115 atoms): 208 to 682 s each on 16 vCPUs (AMD EPYC, Intel Xeon).", "optB88-vdW single point on a slab in our DFT code, with a search for lower electronic states, 2 runs (93 to 115 atoms): 44 to 184 s each on 16 vCPUs (AMD EPYC, Intel Xeon).", "RPBE single point on a slab in our DFT code, with a search for lower electronic states, 2 runs (93 to 115 atoms): 120 to 154 s each on 16 vCPUs (Intel Xeon).", "rev-vdW-DF2 force constants of an adsorbate by finite differences in our DFT code, 4 runs (115 atoms): 801 to 2,268 s each on 16 vCPUs (Intel Xeon)."]}